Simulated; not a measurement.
{"formula": "LiBiMo2O8", "space_group": "I-4", "property": "orbital make-up of the electronic states", "method": {"name": "r²SCAN, with Löwdin's projections of the states", "program": "our DFT code", "known_error": "In our tests on 61 crystals, our DFT code and VASP agreed within 0.05 eV on a centre and 1 point on a share nine times in ten, but another choice of orbitals often changes a share by 10 to 60% of itself, and typically moves a centre by 0.1 eV, or by 0.3 for an early metal's d and 0.7 for a metal's p."}, "notes": ["Our DFT code projects the states on free atoms' orbitals, made orthogonal by Löwdin's method, and our own script averages over energy, so counts and shares are approximate.", "A shell's centre is the mean energy of the middle 80% of its filled states, over all its element's atoms, and its marks are the means around their 10% and 90% points. Its count includes its share of the bonds, so a formally empty shell has one too.", "What a shell has below the lowest energy that is counted, as in the 2s bands of N, O and F, is left out, so its count can be short.", "Energies are from the valence-band top, and states are counted down to −12 eV, or −17 for Bi 6s. A shell may have gaps between its marks, so its centre is a mean and needn't be a level. Weight in a distant band can pull a mark far out, and the centre too.", "The shares of the highest filled and the lowest empty state are means over any states that are degenerate with them. Those within 0.3 eV can differ, since a flatter band nearby can outweigh that state.", "The rest of the states lies in shells that aren't named, such as most elements' outer s, or in no orbital, as between the atoms. Most metals' empty p shells aren't projected on, so their neighbours' counts and shares take in part of that weight.", "These states are calculated without spin–orbit coupling, which would split Bi 6p.", "The remaining notes are on the crystal's structure and ground state.", "With spin–orbit coupling a gap in r²SCAN is usually too narrow, so it needn't be nearer the real one than the gap without."], "structure": {"cell": {"a": 5.212, "c": 11.271}, "sites": [["Li", "2a", 0, 0, 0], ["Bi", "2c", 0, 0.5, 0.25], ["Mo", "2b", 0, 0, 0.5], ["Mo", "2d", 0, 0.5, 0.75], ["O", "8g", 0.1519, 0.2554, 0.835], ["O", "8g", 0.1543, 0.7603, 0.4134]], "relaxed_in": "r²SCAN", "starting_structure": "a calculated one from the Open Quantum Materials Database"}, "values": {"filled_shells": {"Bi 6s": {"electrons_per_atom": 1.8, "centre_eV": -7.96, "lower_mark_eV": -9.5, "upper_mark_eV": -0.8}, "Bi 6p": {"electrons_per_atom": 1.1, "centre_eV": -4.46, "lower_mark_eV": -5.7, "upper_mark_eV": -2.1}, "Mo 4d": {"electrons_per_atom": 3.4, "centre_eV": -4.42, "lower_mark_eV": -5.5, "upper_mark_eV": -2.9}, "O 2p": {"electrons_per_atom": 4.8, "centre_eV": -2.76, "lower_mark_eV": -5.1, "upper_mark_eV": -1.0}}, "shares_within_0.3_eV_of_the_valence_band_top_percent": {"O 2p": 79, "Bi 6s": 16, "Mo 4d": 2, "the rest": 2}, "shares_within_0.3_eV_of_the_conduction_band_bottom_percent": {"Mo 4d": 54, "O 2p": 23, "Bi 6p": 16, "the rest": 7}, "shares_of_the_highest_filled_state_percent": {"O 2p": 79, "Bi 6s": 18, "Mo 4d": 1, "the rest": 2}, "shares_of_the_lowest_empty_state_percent": {"Mo 4d": 54, "Bi 6p": 20, "O 2p": 20, "the rest": 6}}, "ground_state": {"method": "r²SCAN", "program": "our DFT code", "energy_above_hull_meV_per_atom": 9, "magnetic_order": "none"}, "notes_on_the_results": {"notes": ["The remaining notes are on the crystal's structure and ground state.", "Without spin–orbit coupling, a wide gap in r²SCAN of an oxide of Bi is typically within about 10% of the measured edge of absorption."]}, "run_times": {"this_property": ["Our DFT code, r²SCAN single point with density of states (12 atoms, 6×6×6 k-mesh, 12×12×12 k-mesh for the density of states): 32 s on 16 vCPUs (Intel Xeon)."]}}